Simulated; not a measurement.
{"formula": "LaIrPtAl5", "space_group": "Imm2", "property": "relaxed structure and formation energy", "method": {"name": "r²SCAN", "program": "dft", "known_error": "On alloys and other crystals with few anions or none in our tests, it missed measured formation enthalpies by 0.05 eV per atom and volumes by 1.5% on average. Its competing phases and elements may have used any of our builds. Put on one zero, their energies agreed within 0.13 meV per atom in nine of ten, but about one magnetic run in fifty ended in another state."}, "notes": ["A learned potential took the relaxation's first steps, and DFT finished it. No distortion of lower symmetry was looked for, except any that an order of spins or orbitals brings, so the crystal may be unstable against one.", "The values with spin–orbit coupling rest on a further run, with no atom moved. All the others leave it out.", "The hull is built from a list of measured and predicted phases of these elements, in the same method. Most of those were relaxed by a learned potential and then loosely by DFT, which in a few left the potential's cell as it was.", "In our tests the cohesive energies of 22 transition metals missed by 0.4 eV per atom on average, and a compound carries its elements' errors in proportion.", "The states at the Fermi level are averaged over about 0.1 eV.", "A label such as Al1 counts that element's sites, in the structure's order.", "The formation energy is relative to double hcp La, fcc Ir, fcc Pt and fcc Al.", "Our list of phases has no other structure of this formula, so none was compared."], "structure": {"cell": {"a": 4.114, "b": 7.282, "c": 9.951}, "sites": [["La", "2a", 0, 0, 0], ["Ir", "2b", 0, 0.5, 0.2379], ["Pt", "2b", 0, 0.5, 0.7602], ["Al", "2b", 0, 0.5, 0.0004], ["Al", "4d", 0, 0.1859, 0.6599], ["Al", "4d", 0, 0.1911, 0.3434]], "relaxed_in": "r²SCAN", "before_relaxation": {"source": "a calculated one from the Open Quantum Materials Database", "space_group": "Imm2", "cell": {"a": 4.129, "b": 7.316, "c": 9.974}, "sites": [["La", "2a", 0, 0, 0], ["Ir", "2b", 0, 0.5, 0.2393], ["Pt", "2b", 0, 0.5, 0.7595], ["Al", "2b", 0, 0.5, 0.0006], ["Al", "4d", 0, 0.1868, 0.658], ["Al", "4d", 0, 0.1919, 0.3467]]}}, "values": {"formation_energy_eV_per_atom": -0.922, "energy_above_hull_meV_per_atom": 33, "cohesive_energy_eV_per_atom": 5.26, "band_gap_eV": 0.0, "states_at_fermi_level_per_eV_per_atom": 0.31, "unenhanced_sommerfeld_coefficient_mJ_per_K2_per_mol_of_atoms": 0.73, "density_g_per_cm3": 7.36, "volume_Å3_per_atom": 18.63, "magnetic_order": "none", "formation_energy_with_spin_orbit_eV_per_atom": -0.915, "band_gap_with_spin_orbit_eV": 0.0, "states_at_fermi_level_with_spin_orbit_per_eV_per_atom": 0.32, "dimensions_of_bonding": 3, "is_polar": true, "nearest_neighbours_Å": {"Ir–Al": 2.36, "Pt–Al": 2.39, "La–Pt": 3.31}, "neighbours": {"La": "2 Pt at 3.31 Å, 2 Ir at 3.32 Å and 14 Al at 3.42 to 3.69 Å", "Ir": "7 Al (1 at 2.36, 2 at 2.48 and 4 at 2.58 Å) and 2 La at 3.32 Å", "Pt": "7 Al (1 at 2.39, 2 at 2.50 and 4 at 2.62 Å) and 2 La at 3.31 Å", "Al1": "1 Ir at 2.36 Å, 1 Pt at 2.39 Å (Ir–Al–Pt 180°), 8 Al at 2.93 Å and 2 La at 3.64 Å", "Al2": "1 Pt at 2.50 Å, 2 Ir at 2.58 Å, 6 Al at 2.71 to 3.15 Å and 3 La (2 at 3.46 and 1 at 3.64 Å)", "Al3": "1 Ir at 2.48 Å, 2 Pt at 2.62 Å, 6 Al at 2.78 to 3.15 Å and 3 La (2 at 3.42 and 1 at 3.69 Å)"}, "lowest_mixture_of_other_formulas": [{"formula": "La2Ir3Al9", "space_group": "Cmcm", "share_of_atoms": 0.583, "formation_energy_eV_per_atom": -0.887, "structure_is_from": "the Materials Project"}, {"formula": "La4Pt9Al24", "space_group": "P-1", "share_of_atoms": 0.154, "formation_energy_eV_per_atom": -0.968, "structure_is_by_analogy": true}, {"formula": "LaPt3Al5", "space_group": "Pnma", "share_of_atoms": 0.15, "formation_energy_eV_per_atom": -1.117, "structure_is_by_analogy": true}, {"formula": "La2Pt9Al16", "space_group": "Immm", "share_of_atoms": 0.113, "formation_energy_eV_per_atom": -1.076, "structure_is_by_analogy": true}], "energy_above_that_mixture_meV_per_atom": 33}, "notes_on_the_results": {"notes": ["No lower state came from starting with parallel spins."]}, "run_times": {"relaxation_and_ground_state": ["The learned potential PET-MAD, first guess at the structure, which DFT may not use (8 atoms): 12 s on 4 vCPUs (AMD EPYC).", "r²SCAN single point, 5 runs (8 atoms): from 11 s (288 k-points, light settings) to 24 s (288 k-points, spin-polarised, light settings) on 4 vCPUs, summing to 88 s.", "r²SCAN relaxation (8 atoms, 288 k-points, 5 steps): 8 s on 16 vCPUs (AMD EPYC).", "r²SCAN single point with band energies (8 atoms, 288 k-points, bands at 244 k-points): 12 s on 16 vCPUs (AMD EPYC).", "r²SCAN single point with density of states (8 atoms, 135 k-points, 1,080-point k-mesh for the density of states): 24 s on 4 vCPUs (Intel Xeon).", "r²SCAN+SOC single point with density of states (8 atoms, 135 k-points, 1,080-point k-mesh for the density of states): 37 s on 16 vCPUs (AMD EPYC).", "Together these used 23 vCPU-minutes."]}}